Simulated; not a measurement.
{"formula": "CeRhIn5", "space_group": "P4/mmm", "property": "a calculation that gave no result", "of": "relaxed structure and ground state", "method": {"name": "rev-vdW-DF2", "program": "VASP 6.6.1", "in_general": "The crystal is relaxed with density functional theory in VASP, a plane-wave PAW code, using rev-vdW-DF2, a nonlocal van der Waals functional, with spin. DFT starts from a learned potential's guess (PET-MAD or PET-OMat) where that lies near the starting structure, and from the starting structure too where the guess goes far. A few collinear magnetic orders are tried wherever a moment survives, and the relaxation keeps the starting symmetry unless such an order lowers it. All this is at 0 K, for perfectly ordered crystals, without zero-point energy, spin–orbit coupling or a Hubbard U. VASP gives the energies, forces and stresses, and our own optimiser moves the atoms and the cell, with the stress corrected for the finite cutoff."}, "notes": ["Its times may leave out other runs that it had begun."], "structure": {"relaxed_in": null, "starting_structure": "a calculated one from the Materials Project", "before_relaxation": {"space_group": "P4/mmm", "cell": {"a": 4.696, "c": 7.536}, "sites": [["Ce", "1a", 0, 0, 0], ["Rh", "1b", 0, 0, 0.5], ["In", "1c", 0.5, 0.5, 0], ["In", "4i", 0, 0.5, 0.3048]]}}, "notes_on_the_results": {"notes": ["The electrons settled in another state when the bands were calculated."]}, "run_times": {"this_calculation": ["VASP, rev-vdW-DF2 single point, 15 runs: from 2.1 min (7 atoms, 150 k-points, light settings) to 68 min (14 atoms, 144 k-points, spin-polarised) on 16 vCPUs, summing to 3.3 h.", "VASP, rev-vdW-DF2 single point, 4 runs (28 atoms, spin-polarised): from 27 min (50 k-points, light settings) to 94 min (72 k-points) on 32 vCPUs, summing to 3.8 h.", "The learned potential PET-OMat, finite-difference Hessian to precondition DFT's relaxation (7 atoms): 12 s on 4 vCPUs (AMD EPYC).", "VASP, rev-vdW-DF2 relaxation (7 atoms, 128 k-points, spin-polarised, 3 steps): 9.8 min on 16 vCPUs (Intel Xeon).", "VASP, rev-vdW-DF2 single point with band energies, 3 runs (7 atoms, 288 k-points, bands at 88 k-points, spin-polarised): 12 to 18 min each on 16 vCPUs, summing to 44 min.", "Together these used 187 vCPU-hours."]}}